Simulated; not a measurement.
{"formula": "La2Ir3ZnSn4", "space_group": "P-4m2", "property": "Mössbauer parameters", "of": {"nucleus": "119Sn"}, "method": {"name": "r²SCAN", "program": "dft", "known_error": "In our tests its isomer shifts missed 27 measured ones by 0.12 mm/s on average, and its splittings were typically a quarter off, and too large for tin(II)."}, "notes": ["The parameters are for atoms at rest. Velocities are for the γ ray of 23.87 keV. The splitting has the sign of eQVzz, for the excited level's tabulated quadrupole moment Q of −132 mb (Stone, IAEA, INDC(NDS)-0833, 2021). A site's number counts its element's sites in the structure's order.", "The isomer shift is against CaSnO₃ or SnO₂, from the density at the nucleus by a straight line that is fitted to the measured shifts of 27 sites. How well it ranks similar crystals hasn't been tested.", "Spin–orbit coupling is left out, which can move the gradients at and beside Ir and Sn. In our tests it moved some heavy elements' by next to nothing, and Bi's in Bi₂Se₃ by over half."], "structure": {"cell": {"a": 4.538, "c": 10.831}, "sites": [["La", "2g", 0, 0.5, 0.2516], ["Ir", "1a", 0, 0, 0], ["Ir", "2g", 0, 0.5, 0.628], ["Zn", "1b", 0.5, 0.5, 0], ["Sn", "1c", 0.5, 0.5, 0.5], ["Sn", "1d", 0, 0, 0.5], ["Sn", "2g", 0, 0.5, 0.8672]], "relaxed_in": "r²SCAN", "starting_structure": "a calculated one from the Alexandria database"}, "values": {"sites": {"Sn1": {"isomer_shift_mm_per_s": 1.52, "quadrupole_splitting_mm_per_s": 0.53, "Vzz_1e21_V_per_m2": -6.41, "asymmetry": 0, "Vzz_axis": "along c"}, "Sn2": {"isomer_shift_mm_per_s": 1.56, "quadrupole_splitting_mm_per_s": 0.48, "Vzz_1e21_V_per_m2": -5.8, "asymmetry": 0, "Vzz_axis": "along c"}, "Sn3": {"isomer_shift_mm_per_s": 1.6, "quadrupole_splitting_mm_per_s": -0.63, "Vzz_1e21_V_per_m2": 7.59, "asymmetry": 0.03, "Vzz_axis": "at right angles to c"}}, "mean_isomer_shift_mm_per_s": 1.57}, "ground_state": {"method": "r²SCAN", "program": "dft", "energy_above_hull_meV_per_atom": 59, "magnetic_order": "none"}, "notes_on_the_results": {"notes": ["By Löwdin's projections, Sn1's valence shell holds 1.32 s and 2.74 p electrons, of which the p orbital along the axis of Vzz holds 1.00 electrons, and the two across it 0.87 each on average; Sn2's valence shell holds 1.34 s and 2.73 p electrons, of which the p orbital along the axis of Vzz holds 0.99 electrons, and the two across it 0.87 each on average; Sn3's valence shell holds 1.43 s and 3.11 p electrons, of which the p orbital along the axis of Vzz holds 1.09 electrons, and the two across it 1.01 each on average. These counts move charge from anions to cations, so they compare only between sites with like neighbours, and to about 0.03 electron. In our tests an imbalance of under 0.2 electron followed the gradient poorly. In a few test crystals an s electron was worth about +3.6 mm/s of shift, and a p electron −0.4."]}, "run_times": {"this_property": ["r²SCAN single point with electric field gradients (10 atoms, 1,690 k-points): 45 s on 16 vCPUs (Intel Xeon).", "r²SCAN single point with electric field gradients (10 atoms, 784 k-points): 2.3 min on 4 vCPUs (Intel Xeon).", "r²SCAN single point (10 atoms, 384 k-points): 92 s on 4 vCPUs (Intel Xeon).", "Together these used 27 vCPU-minutes."]}}